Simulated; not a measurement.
{"material": "amorphous Ga₄₃Ge₃₀Zn₂₇ oxide", "nominal_atomic_percent": {"Ga": 17.1, "Ge": 11.93, "O": 60.24, "Zn": 10.74}, "how_its_cells_were_made": "The learned potential PET-MAD-S 1.6 cooled 6 melts of about 101 atoms (starting temperature 3200 to 3500 K) at 71 to 77 K/ps, with its pressure corrected to DFT's, to 45% of their starting temperature, and then to 300 K in a few ps. VASP, in r²SCAN+rVV10 without spin, then relaxed each glass's atoms and volume at 0 K. Springs kept the hot anions from pairing. So fast a quench leaves more disorder than a real glass has, and the composition may really crystallise or unmix.", "cell": "Number 4 of 6. One cell's values scatter about the glass's.", "atoms_in_the_cell": {"Ga": 18, "Ge": 12, "O": 62, "Zn": 11}, "structure": {"method": "A learned potential's quench, last relaxed in r²SCAN+rVV10 by our DFT code.", "cubic_cell_side_angstrom": 10.972, "positions_angstrom": {"Ga": [[0.18, 2.26, 0.13], [8.57, 0.42, 0.34], [8.36, 8.25, 10.91], [0.03, 7.78, 6.45], [4.06, 6.83, 4.19], [3.3, 1.89, 9.83], [7.28, 3.93, 2.75], [6.0, 2.39, 10.7], [2.23, 9.66, 4.81], [6.71, 1.04, 2.85], [9.57, 1.85, 3.17], [5.31, 7.84, 9.77], [4.62, 6.25, 7.48], [10.44, 4.8, 1.84], [5.21, 2.8, 7.28], [1.6, 0.47, 7.32], [3.66, 9.74, 8.15], [2.38, 4.61, 3.07]], "Ge": [[6.44, 6.88, 1.82], [7.2, 4.85, 8.58], [3.36, 6.72, 0.91], [6.46, 10.78, 6.4], [10.05, 9.64, 4.02], [2.41, 9.52, 10.84], [10.0, 6.46, 9.01], [0.12, 2.84, 5.73], [2.01, 5.37, 6.38], [1.03, 10.79, 1.91], [9.31, 6.64, 4.12], [4.51, 2.96, 4.32]], "O": [[3.21, 5.11, 7.64], [9.4, 6.82, 10.6], [2.68, 10.1, 6.54], [0.7, 4.29, 6.52], [5.43, 10.2, 7.7], [10.72, 3.07, 4.05], [1.73, 2.71, 10.23], [10.16, 6.38, 2.64], [9.05, 9.87, 10.37], [4.81, 2.73, 9.04], [1.72, 7.08, 6.78], [10.79, 9.59, 2.45], [10.53, 4.1, 0.04], [2.62, 5.54, 4.7], [8.46, 0.55, 2.16], [4.02, 3.13, 5.97], [10.96, 10.84, 7.84], [5.09, 7.19, 0.56], [9.52, 1.72, 10.47], [2.72, 10.85, 1.12], [2.88, 0.52, 8.68], [6.88, 0.64, 10.41], [9.72, 0.29, 4.56], [7.55, 8.17, 1.54], [6.65, 4.14, 7.02], [8.02, 10.48, 7.2], [5.73, 7.34, 3.35], [1.29, 4.75, 1.69], [2.96, 5.88, 10.43], [8.85, 8.38, 4.21], [5.6, 10.58, 2.16], [2.0, 10.94, 3.49], [4.4, 1.6, 0.3], [4.12, 7.81, 8.34], [5.07, 1.39, 3.83], [9.07, 3.53, 2.06], [0.21, 1.42, 1.81], [5.71, 4.19, 3.93], [6.61, 2.54, 1.52], [2.41, 8.16, 1.03], [8.79, 5.42, 8.23], [0.41, 9.1, 5.17], [7.78, 2.35, 3.93], [7.2, 3.68, 9.89], [0.62, 5.81, 9.04], [5.91, 6.03, 8.81], [6.96, 8.49, 9.67], [10.2, 8.01, 8.12], [4.21, 9.53, 10.21], [3.61, 5.95, 2.47], [1.35, 1.65, 6.0], [8.02, 5.43, 4.16], [1.94, 8.97, 9.18], [6.54, 10.31, 4.76], [9.58, 2.4, 6.58], [3.12, 2.99, 3.26], [0.73, 10.19, 0.1], [6.39, 1.59, 6.55], [3.58, 8.6, 4.19], [6.94, 5.29, 1.49], [5.09, 6.52, 5.76], [10.18, 6.42, 5.59]], "Zn": [[3.72, 0.73, 2.57], [5.27, 10.72, 0.31], [7.87, 2.68, 5.83], [9.61, 0.41, 6.62], [6.52, 5.42, 5.26], [1.41, 4.68, 10.47], [2.14, 7.04, 8.84], [8.68, 3.46, 0.08], [7.33, 10.26, 8.97], [5.44, 9.28, 3.6], [10.78, 9.7, 9.34]]}}, "density": {"method": "The volume that VASP's r²SCAN+rVV10 gave after the learned potential's quench.", "known_error": "It was 4% from the measured density (root mean square) in 45 oxide glasses and dense films.", "g_per_cm3": 4.83}, "thermal_conductivity": {"method": "Calculated by the harmonic theory of Allen and Feldman, in r²SCAN+rVV10 without spin, by our plane-wave PAW DFT code. That relaxed the cell's atoms again at its volume, to 0.003 eV/Å, and found its force constants by perturbation theory, at 500 eV and Γ. They were interpolated to 4×4×4 wavevectors, with the long-ranged forces of the Born charges. A mode's diffusivity sums its couplings to the others by the heat flux, and we gave that sum's delta function a Gaussian's standard deviation of 1 meV, which is four spacings of the lower half of the modes. The modes have Bose–Einstein statistics, and the structure is frozen at every temperature. Anharmonicity, the long free paths of sound waves, any electrons' heat and a film's interfaces are left out.", "known_error": "It usually reads low, and it failed its check on films. For about 55 bulk oxide glasses at room temperature, it gave a median 0.8 of the measured value, and 0.65 to 1.1 for eight in ten. About a quarter of those were measured as diffusivities, which we multiplied by our own heat capacities. For 19 oxide and nitride films the median was 0.8 too, but that range was 0.5 to 1.6, and it predicted the changes between one laboratory's films no better than assuming none. In–Zn and In–Ga–Zn oxides read 0.45 to 0.75, and no oxide of Hf or Zr could be checked. Other temperatures are nearly unchecked, and the cold values can be much lower still, as Si₃N₄'s was at 100 K.", "at_300_k_w_per_m_k": 0.688, "along_x_y_and_z_at_300_k_w_per_m_k": [0.754, 0.624, 0.685], "by_temperature_w_per_m_k": {"100 K": 0.405, "150 K": 0.523, "200 K": 0.599, "250 K": 0.651, "300 K": 0.688, "400 K": 0.734, "500 K": 0.76, "600 K": 0.775}}, "dielectric_response": {"method": "Perturbation theory in r²SCAN+rVV10 by our DFT code, on a shifted 2×2×2 mesh, with the ions' part from the harmonic modes at Γ. One soft mode can dominate that part in a cell.", "known_error": "These weren't themselves checked against measurements. In 356 oxide cells both constants were a median 2% above those of a method in VASP, whose static constant erred by about 25% against measured oxides. That one was 1.6 to 1.8 times too high for five of nine films with much La or Zr, and only 0.4 to 0.6 of the four highest measured constants, those of Nb₂O₅, SrTa₂O₆, LaLuO₃ and a bismuth borate.", "electronic_dielectric_constant": 3.36, "static_dielectric_constant": 10.2, "mean_born_charges_e": {"Ga": 2.92, "Ge": 3.33, "O": -1.87, "Zn": 2.15}}, "run_times": ["r²SCAN+rVV10 relaxation, perturbation theory with a field and Allen–Feldman sums in our DFT code (103 atoms): 612 s on 16 vCPUs (AMD EPYC)."]}